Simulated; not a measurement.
{"formula": "MoGe2", "space_group": "Pnma", "property": "thermal expansion", "method": {"name": "the quasi-harmonic approximation to first order (Grüneisen's relation), by finite displacements in r²SCAN", "program": "The DFT code for the forces and stresses, with our own scripts for the phonons and their sums", "known_error": "In our test of r²SCAN on 24 metals, mostly elements, the mean coefficient near 300 K was typically 10% from the measured one, and nine in ten were within 27%, while along an axis r²SCAN and PBEsol differed by up to 7 × 10⁻⁶/K in seven metals, and by 17 in a layered one."}, "notes": ["The phonons are frozen waves at 2 special wavevectors, in supercells of up to 24 atoms, with the crystal pulled and pushed by up to 0.8%.", "The modes and the stiffness are kept as at 0 K, so above 300 K a real crystal's coefficient usually rises further than these do.", "The full quasi-harmonic approximation, which lets the crystal soften as it swells and here, as a simplification, takes each frequency as a straight line in the strain, is no surer than the first order.", "In our test, a finer set of wavevectors typically moved the Grüneisen parameter of a group of modes by under 0.1, but by up to 0.4, and its mean frequency by up to 6%.", "The listed modes are at the volume of 0 K, and their Grüneisen parameters are for pressure from all sides. A single mode's is less sure than a group's, above all at a low frequency.", "In a metal the axes are much less sure than their mean.", "Left out are defects, melting and other changes of phase, and any anharmonicity beyond the modes' shift with strain.", "A mean coefficient is over the directions, and at one temperature unless a range is named. The bulk moduli are Reuss's bound. Those at 0 and 300 K are the static lattice's at those temperatures' volumes, so they have only the softening that comes from swelling. The modes are grouped by frequency, and their Grüneisen parameters are weighted by heat capacity. Those, the thermal pressures and any compliances are at the volume of 0 K with zero-point motion, and the mean coefficient is the thermal pressure over three times the modulus there.", "Wavevectors q are in the reciprocal axes of the conventional cell."], "structure": {"cell": {"a": 6.349, "b": 3.462, "c": 8.575}, "sites": [["Mo", "4c", 0.2498, 0.25, 0.1711], ["Ge", "4c", 0.0632, 0.25, 0.8685], ["Ge", "4c", 0.1352, 0.25, 0.4597]], "relaxed_in": "r²SCAN", "starting_structure": "a measured one from the Crystallography Open Database"}, "values": {"mean_linear_expansion_at_300_K_1e-6_per_K": 7.8, "expansion_by_axis_at_300_K_1e-6_per_K": {"a": 8.1, "b": 6.4, "c": 8.9}, "thermal_pressure_by_axis_at_300_K_MPa_per_K": {"a": 3.8, "b": 3.5, "c": 4.6}, "compliances_at_0_K_per_TPa": {"S11": 3.82, "S22": 3.9, "S33": 3.09, "S12": -1.0, "S13": -0.66, "S23": -0.77}, "mean_linear_expansion_by_temperature_1e-6_per_K": {"100 K": 4.4, "200 K": 7.0, "300 K": 7.8, "400 K": 8.1, "500 K": 8.2, "700 K": 8.4, "1000 K": 8.5, "1300 K": 8.5}, "mean_linear_expansion_from_300_to_1000_K_1e-6_per_K": 8.3, "fully_quasi_harmonic_expansion_at_300_K_1e-6_per_K": 8.1, "mean_gruneisen_parameter_at_300_K": 1.62, "mean_frequency_by_third_of_the_modes_cm-1": {"lowest": 136, "middle": 200, "highest": 263}, "gruneisen_parameter_by_third_of_the_modes": {"lowest": 1.5, "middle": 1.6, "highest": 1.7}, "part_of_mean_expansion_by_third_of_the_modes_1e-6_per_K": {"lowest": 2.5, "middle": 2.6, "highest": 2.6}, "thermal_pressure_at_300_K_MPa_per_K": 3.9, "zero_point_swelling_percent_of_volume": 0.37, "volume_at_300_K_Å3_per_atom": 15.84, "density_at_300_K_g_per_cm3": 8.43, "static_bulk_modulus_GPa": 171, "bulk_modulus_at_0_K_GPa": 168, "bulk_modulus_at_300_K_GPa": 165, "heat_capacity_at_constant_pressure_at_300_K_J_per_K_mol_atoms": 23.3, "specific_heat_at_300_K_J_per_g_K": 0.29, "electrons_part_of_heat_capacity_J_per_K_mol_atoms": 0.1, "calculated_wavevectors": [{"at": "q = (0, 0, 1/2)", "percent_of_zone": 50.0, "modes_as_cm-1_and_gruneisen_parameter": [[72, 1.3], [72, 1.3], [72, 1.1], [72, 1.1], [116, 1.7], [116, 1.7], [143, 1.5], [143, 1.5], [164, 1.6], [164, 1.6], [171, 2.05], [171, 2.05], [172, 1.55], [172, 1.55], [176, 1.65], [176, 1.65], [186, 1.28], [186, 1.28], [194, 1.82], [194, 1.82], [224, 1.73], [224, 1.73], [225, 1.94], [225, 1.94], [233, 1.99], [233, 1.99], [242, 1.6], [242, 1.6], [250, 1.67], [250, 1.67], [251, 1.8], [251, 1.8], [280, 1.66], [280, 1.66], [313, 1.57], [313, 1.57]]}, {"at": "q = (0, 1/2, 1/2)", "percent_of_zone": 50.0, "modes_as_cm-1_and_gruneisen_parameter": [[137, 1.9], [137, 1.9], [140, 1.4], [140, 1.4], [142, 0.9], [142, 0.9], [151, 1.4], [151, 1.4], [158, 1.7], [158, 1.7], [171, 1.71], [171, 1.71], [175, 1.9], [175, 1.9], [180, 1.22], [180, 1.22], [201, 1.2], [201, 1.2], [210, 1.67], [210, 1.67], [223, 1.53], [223, 1.53], [234, 1.69], [234, 1.69], [237, 2.11], [237, 2.11], [252, 1.73], [252, 1.73], [266, 1.75], [266, 1.75], [272, 1.65], [272, 1.65], [276, 1.81], [276, 1.81], [289, 1.87], [289, 1.87]]}]}, "measured": ["Measured on MoGe2 (β, MoSi2 type, I4/mmm): density 8.91 g/cm³ (X-ray).", "Measured on MoGe2 (β, MoSi2 type, I4/mmm): density 8.91 g/cm³ (calculated from X-ray cell).", "Measured: volume 15.65 Å³/atom (diffraction)."], "ground_state": {"method": "r²SCAN", "program": "dft", "energy_above_hull_meV_per_atom": 0, "magnetic_order": "none"}, "notes_on_the_results": {"notes": ["The wavevectors were chosen by the learned potentials PET-OMAD and PET-MAD, which give 8.7 and 9.5 × 10⁻⁶/K for the mean coefficient at 300 K, on structures that the potentials relaxed and DFT didn't. To judge by them, this set may miss the mean coefficient by 0.1 × 10⁻⁶/K, and an axis by 0.7.", "No mode at these wavevectors has a negative Grüneisen parameter.", "In DFT the crystal has no imaginary mode at the wavevectors that were calculated for these numbers, near the volume that zero-point motion gives it. The electrons are smeared by 0.25 eV, which can hide an instability that comes from states near the Fermi level. The crystal is stable throughout the zone in the learned potentials PET-OMAD, PET-MAD and PET-OMat, on structures that the potentials relaxed and DFT didn't.", "A separate calculation of its harmonic spectrum, by frozen waves, found no imaginary mode at its own wavevectors."]}, "run_times": {"this_property": ["The learned potential PET-OMAD, relaxation, and quasi-harmonic phonons in supercells (12-atom unit cell): 1.9 min on 4 vCPUs (AMD EPYC).", "The learned potential PET-MAD, relaxation, and quasi-harmonic phonons in supercells (12-atom unit cell): 2.8 min on 4 vCPUs (AMD EPYC).", "The learned potential PET-OMat, relaxation, and quasi-harmonic phonons in supercells (12-atom unit cell): 1.7 min on 4 vCPUs (AMD EPYC).", "r²SCAN single point, 28 runs (12 atoms, 320 k-points): 12 to 43 s each on 4 vCPUs, summing to 14 min.", "r²SCAN single point, 66 runs (24 atoms): from 16 s (72 k-points) to 66 s (90 k-points) on 16 vCPUs, summing to 43 min.", "Together these used 13 vCPU-hours."]}}